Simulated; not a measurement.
{"formula": "TlCoCl3", "space_group": "P6_3/mmc", "property": "electric field gradients and quadrupole couplings", "method": {"name": "r²SCAN+U (U = 2.3 eV on Co)", "program": "dft", "known_error": "In our tests on 74 crystals, none a known magnet or with a U, 83 quadrupole couplings lay typically 10% from the measured ones, but small ones can be far off, and in four salts with nearly degenerate d orbitals Fe's Mössbauer splittings were mostly 1.6 to 3 times too large."}, "notes": ["The gradients are for atoms at rest. Vzz is the tensor's principal value of largest size. A coupling is the size of eQVzz/h, for the isotope's tabulated quadrupole moment Q (Stone, IAEA, INDC(NDS)-0833, 2021).", "Spin–orbit coupling is left out, which can move the gradients at and beside Tl. In our tests it moved some heavy elements' by next to nothing, and Bi's in Bi₂Se₃ by over half.", "We haven't compared a gradient at Tl with measurement, so the known error doesn't cover it.", "The gradients are those of the magnetic state, whose order, uneven filling of the orbitals or slight distortion can give a site a gradient or an asymmetry that the structure's symmetry forbids. Where it makes a site's atoms differ, the largest is given. An NQR line leaves out the hyperfine field of that order, which would split it.", "The remaining notes are on the crystal's structure and ground state.", "A real form can lie above another if it is made at high pressure or temperature. DFT can also misrank two forms, as r²SCAN puts rutile above anatase, and hcp Co above bcc.", "In our tests on five chlorides and bromides, the gap in r²SCAN with a U was up to 1.5 eV too narrow.", "r²SCAN+U can choose the wrong magnetic order, or give one to a crystal that really has none."], "caution": "The crystal's structure or ground state is in some doubt; see the notes after the results.", "structure": {"cell": {"a": 6.941, "c": 5.931}, "sites": [["Tl", "2c", "1/3", "2/3", 0.25], ["Co", "2a", 0, 0, 0], ["Cl", "6h", 0.8379, 0.6758, 0.25]], "relaxed_in": "r²SCAN+U (U = 2.3 eV on Co)", "starting_structure": "a calculated one from the Materials Project"}, "values": {"sites": {"Tl": {"Vzz_1e21_V_per_m2": 4.85, "asymmetry": 0.0}, "Co": {"Vzz_1e21_V_per_m2": 8.6, "asymmetry": 0.0, "isotope": "59Co", "quadrupole_coupling_size_MHz": 87.3, "highest_NQR_line_MHz": 18.7}, "Cl": {"Vzz_1e21_V_per_m2": -6.87, "asymmetry": 0.36, "Vzz_axis": "at right angles to c", "isotope": "35Cl", "quadrupole_coupling_size_MHz": 13.6, "highest_NQR_line_MHz": 6.93}}}, "ground_state": {"method": "r²SCAN+U", "program": "dft", "energy_above_hull_meV_per_atom": 14, "magnetic_order": "antiferromagnetic"}, "notes_on_the_results": {"notes": ["By Löwdin's projections, Cl's p orbital along the axis of Vzz holds 1.90 electrons, and the two across it 1.83 each on average. These counts move charge from anions to cations, so they compare only between sites with like neighbours, and to about 0.03 electron. In our tests an imbalance of under 0.2 electron followed the gradient poorly.", "The remaining notes are on the crystal's structure and ground state.", "The crystal lies 14 meV per atom above another structure of this formula, one from the Materials Project in space group Pbca.", "The electrons with a U may settle in several states, and this is the lowest that a search found in this cell."]}, "run_times": {"this_property": ["r²SCAN+U single point with electric field gradients (20 atoms, 126 k-points, spin-polarised): 30 s on 16 vCPUs (AMD EPYC).", "r²SCAN+U single point (20 atoms, 126 k-points, spin-polarised): 39 s on 16 vCPUs (AMD EPYC).", "Together these used 18 vCPU-minutes."]}}